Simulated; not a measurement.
{"formula": "LaBiO3", "space_group": "R3c", "property": "spontaneous polarisation and its reversal", "method": {"name": "r²SCAN, by the Berry phase along a path from a relaxed non-polar structure, at 0 K", "program": "The DFT code, with our own scripts for that structure, the path, the branch and the barrier", "known_error": "In our tests on 22 ferroelectric phases, the polarisation at 0 K was typically 28% from the one measured at finite temperature and usually too high, by half or more in all five with barriers under 5 meV per atom. At worst it was 6.6 times the measured one in SrBi₂Ta₂O₉ and 3.5 times in Sn₂P₂S₆, or 1.9 and 2.3 times other published values, which we took up only after seeing those misses. No measurement tests the barrier or the field."}, "notes": ["The polarisation by this route is the change from the reference, a non-polar structure halfway to the reversed crystal, on the one branch that the Berry phase follows over 6 points of a path from there to the crystal, which are interpolated and not relaxed. It is the charge that this route carries, and one that moves other atoms, or turns whole molecules, can give another size or the opposite sign.", "The reference was relaxed with its symmetry held, and is given with its own axes, origin and order of sites.", "The shifts of the crystal's sites run from the reference to the crystal, and are measured from the mean of the O atoms.", "The reference is the top of the path. Another route could be easier.", "Of four far references that were found, DFT was given only the two that a learned potential, PET-OMat, chose after relaxing each itself. No value here is the potential's.", "Where a cation has a lone pair, as Pb, Bi and Sn can, r²SCAN can greatly overstate the polar distortion, as it did in PbTiO₃ and Sn₂P₂S₆.", "Spin–orbit coupling, which the path leaves out, may narrow the gap along it, and if it closes the gap the polarisation doesn't hold.", "The remaining notes are on the crystal's structure and ground state.", "With spin–orbit coupling a gap in r²SCAN is usually too narrow, so it needn't be nearer the real one than the gap without."], "caution": "Some of these results are doubtful; see the notes after them.", "structure": {"cell": {"a": 6.343, "c": 14.748}, "sites": [["La", "6a", 0, 0, 0], ["Bi", "6a", 0, 0, 0.2247], ["O", "18b", 0.0137, 0.27, 0.1279]], "relaxed_in": "r²SCAN", "starting_structure": "a calculated one from the Materials Project"}, "values": {"spontaneous_polarisation_μC_per_cm2": null, "switching_barrier_upper_bound_meV_per_atom": 143, "polar_well_depth_upper_bound_meV_per_atom": 143, "ideal_switching_field_upper_bound_MV_per_cm": null, "polarisation_by_this_route_μC_per_cm2": 20.8, "its_components_along_the_axes_μC_per_cm2": {"c": 20.8}, "quanta_between_branches_μC_per_cm2": {"c": 138}, "shifts_along_the_polarisation_Å": {"La": 0.57, "Bi": 0.2, "O": 0.0}, "reference_band_gap_eV": 0.46, "reference_energy_above_the_crystal_meV_per_atom": 143, "reference_structure": {"space_group": "R-3c", "cell": {"a": 6.268, "c": 14.866}, "sites": [["La", "6a", 0, 0, 0.25], ["Bi", "6b", 0, 0, 0], ["O", "18e", 0.3667, 0, 0.25]]}}, "ground_state": {"method": "r²SCAN", "program": "dft", "energy_above_hull_meV_per_atom": 83, "magnetic_order": "none"}, "notes_on_the_results": {"notes": ["The polarisation is given as this route's and not as the crystal's, since the route carries so little charge for its barrier that a field is unlikely to drive it.", "No switching field is given, since that needs a clear barrier, and a polarisation that is sizeable and grows steadily all along the path.", "The path has a gap at every point that was calculated.", "Another reference, in space group R-3c, lies 222 meV per atom above the crystal. Its unrelaxed path's barrier is 222 meV per atom. By that route the polarisation would be 117 μC/cm² along −c, since other atoms end in other places, and so more or less charge is carried across the crystal.", "The search went on to far references, which take a large shear, or a shift of over 1.2 Å for some atom or 0.56 Å as a root mean square. Their paths' values are printed only for comparison, since a real crystal may well not switch by so long a route.", "A far one, in space group Imma, lies 202 meV per atom above the crystal. Its unrelaxed path's barrier is 326 meV per atom, and it carries 20.8 μC/cm².", "A far one, in space group R-3c, lies 222 meV per atom above the crystal. Its unrelaxed path's barrier is 364 meV per atom, and it carries 159 μC/cm².", "The remaining notes are on the crystal's structure and ground state.", "Without spin–orbit coupling, a wide gap in r²SCAN of an oxide of Bi is typically within about 10% of the measured edge of absorption."]}, "run_times": {"this_property": ["r²SCAN relaxation, 7 runs (10 atoms): from 6 s (5×5×5 k-mesh, 2 steps) to 17 s (60 k-points, 12 steps) on 4 vCPUs (AMD EPYC), summing to 71 s.", "r²SCAN relaxation, 2 runs (10 atoms): 8 s (120 k-points, 4 steps) and 8 s (240 k-points, 2 steps) on 16 vCPUs (AMD EPYC).", "r²SCAN single point, 3 runs (10 atoms, 6×6×6 k-mesh): 7 to 14 s each on 4 vCPUs (AMD EPYC), summing to 31 s.", "r²SCAN single point with band energies, 7 runs (10 atoms): from 7 s (5×5×5 k-mesh, bands at 3 k-points) to 48 s (5×5×5 k-mesh, bands at 101 k-points) on 4 vCPUs (AMD EPYC), summing to 1.9 min.", "r²SCAN single point with band energies (10 atoms, 135 k-points, bands at 221 k-points): 10 s on 16 vCPUs (AMD EPYC).", "r²SCAN single point with Berry-phase polarisation, 21 runs (10 atoms): from 24 s (6×6×6 k-mesh) to 79 s (8×8×8 k-mesh) on 4 vCPUs (AMD EPYC), summing to 14 min.", "r²SCAN single point with Berry-phase polarisation, 9 runs (10 atoms, 8×8×8 k-mesh): 30 to 59 s each on 16 vCPUs (AMD EPYC), summing to 5.9 min.", "The learned potential PET-OMat, screening of polarisation-switching paths (10 atoms, 4 paths): 18 s on 4 vCPUs (AMD EPYC).", "Together these used 2.9 vCPU-hours."]}}